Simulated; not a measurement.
{"formula": "Co4Ni2Rh3", "space_group": "C2/m", "property": "relaxed structure and formation energy", "method": {"name": "r²SCAN", "program": "dft", "known_error": "On magnetic metals in our tests, it missed measured formation enthalpies by 0.08 eV per atom and volumes by 2% on average. Its competing phases and elements may have used any of our builds. Put on one zero, their energies agreed within 0.13 meV per atom in nine of ten, but about one magnetic run in fifty ended in another state."}, "notes": ["A learned potential took the relaxation's first steps, and DFT finished it. No distortion of lower symmetry was looked for, except any that an order of spins or orbitals brings, so the crystal may be unstable against one.", "The hull is built from a list of measured and predicted phases of these elements, in the same method. Most of those were relaxed by a learned potential and then loosely by DFT, which in a few left the potential's cell as it was.", "In our tests the cohesive energies of 22 transition metals missed by 0.4 eV per atom on average, and a compound carries its elements' errors in proportion.", "The states at the Fermi level are averaged over about 0.1 eV.", "A label such as Co1 counts that element's sites, in the structure's order.", "The formation energy is relative to ferromagnetic fcc Co (lower in r²SCAN than its usual form), ferromagnetic fcc Ni and fcc Rh.", "Our list of phases has no other structure of this formula, so none was compared.", "r²SCAN puts the magnetic metals Cr, Fe and Co too low in energy beside many of their compounds, so one that has been made can seem unstable, most of all where that element is among its competing phases. In our tests, the formation energies of CoSb, Co₂P, Zr₂Co, HfCo₂, FeGe, FeSi and Cr₃Si lay about 0.1 to 0.2 eV per atom above measured ones, but those of Pt's alloys with Cr or Fe (CrPt₃, FePt, FePt₃ and Fe₃Pt) lay about as far below.", "The calculation leaves out spin–orbit coupling, which is strong on Rh, and can change or remove the moments, and with them the order and any gap.", "r²SCAN can give a metal moments that are too large, or that the real one lacks, and can choose the wrong order."], "structure": {"cell": {"a": 10.545, "b": 3.673, "c": 5.85, "beta": 107.99}, "sites": [["Co", "4i", 0.1142, 0, 0.6648], ["Co", "4i", 0.3233, 0, 0.9933], ["Ni", "4i", 0.2264, 0, 0.3326], ["Rh", "2a", 0, 0, 0], ["Rh", "4i", 0.4425, 0, 0.6658]], "relaxed_in": "r²SCAN", "before_relaxation": {"source": "a calculated one from the Alexandria database", "space_group": "C2/m", "cell": {"a": 10.852, "b": 3.667, "c": 5.85, "beta": 108.51}, "sites": [["Co", "4i", 0.1157, 0, 0.6731], ["Co", "4i", 0.325, 0, 0.9961], ["Ni", "4i", 0.2255, 0, 0.3319], ["Rh", "2a", 0, 0, 0], ["Rh", "4i", 0.4426, 0, 0.6629]]}}, "values": {"formation_energy_eV_per_atom": 0.03, "energy_above_hull_meV_per_atom": 54, "cohesive_energy_eV_per_atom": 4.92, "band_gap_eV": 0.0, "states_at_fermi_level_per_eV_per_atom": 0.96, "unenhanced_sommerfeld_coefficient_mJ_per_K2_per_mol_of_atoms": 2.26, "density_g_per_cm3": 10.2, "volume_Å3_per_atom": 11.97, "magnetic_order": "ferromagnetic", "kind_of_order_is_decided_in_this_method": true, "net_moment_μB_per_formula_unit": 11.86, "dimensions_of_bonding": 3, "is_polar": false, "nearest_neighbours_Å": {"Co–Co": 2.42, "Co–Ni": 2.49, "Ni–Rh": 2.5}, "neighbours": {"Co1": "4 Co (1 at 2.44, 1 at 2.58 and 2 at 2.64 Å), 3 Ni (2 at 2.49 and 1 at 2.57 Å) and 5 Rh (2 at 2.58 and 3 at 2.60 Å) [cuboctahedron]", "Co2": "5 Co (2 at 2.42, 1 at 2.44 and 2 at 2.64 Å), 3 Ni (1 at 2.50 and 2 at 2.58 Å) and 4 Rh (1 at 2.60, 2 at 2.61 and 1 at 2.65 Å) [cuboctahedron]", "Ni": "6 Co at 2.49 to 2.58 Å, 4 Rh (1 at 2.50, 2 at 2.56 and 1 at 2.57 Å) and 2 Ni at 2.62 Å [cuboctahedron]", "Rh1": "2 Ni at 2.57 Å, 6 Co (2 at 2.60 and 4 at 2.61 Å) and 4 Rh at 2.61 Å [cuboctahedron]", "Rh2": "3 Ni (1 at 2.50 and 2 at 2.56 Å), 6 Co (2 at 2.58, 3 at 2.60 and 1 at 2.65 Å) and 3 Rh (1 at 2.59 and 2 at 2.61 Å) [cuboctahedron]"}, "lowest_mixture_of_other_formulas": [{"formula": "Co7Rh6", "space_group": "R-3m", "share_of_atoms": 0.722, "formation_energy_eV_per_atom": -0.029, "structure_is_from": "our own calculations"}, {"formula": "CoNi8", "space_group": "I4/mmm", "share_of_atoms": 0.214, "formation_energy_eV_per_atom": -0.007, "structure_is_from": "Alexandria"}, {"formula": "CoNi", "space_group": "Pmma", "share_of_atoms": 0.064, "formation_energy_eV_per_atom": -0.024, "structure_is_from": "our own calculations"}], "energy_above_that_mixture_meV_per_atom": 54}, "run_times": {"relaxation_and_ground_state": ["The learned potential PET-OMat, first guess at the structure, which DFT may not use (9 atoms): 11 s on 4 vCPUs (AMD EPYC).", "r²SCAN single point, 19 runs (9 atoms): from 11 s (288 k-points, light settings) to 65 s (288 k-points, spin-polarised, light settings) on 4 vCPUs (AMD EPYC), summing to 11 min.", "r²SCAN single point, 28 runs (spin-polarised): from 11 s (18 atoms, 144 k-points, light settings) to 69 s (18 atoms, 450 k-points) on 16 vCPUs, summing to 13 min.", "r²SCAN relaxation, 5 runs (spin-polarised): from 29 s (9 atoms, 360 k-points, 8 steps) to 63 s (18 atoms, 180 k-points, 6 steps) on 16 vCPUs, summing to 3.8 min.", "r²SCAN single point with band energies, 2 runs (9 atoms, 784 k-points, bands at 258 k-points, spin-polarised): 35 to 41 s each on 16 vCPUs.", "Together these used 5.7 vCPU-hours."]}}